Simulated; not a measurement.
{"formula": "Y2PdCuGa4", "space_group": "Amm2", "property": "Bader charges", "method": {"name": "r²SCAN, with Bader's analysis of the density", "program": "our DFT code", "known_error": "In our tests on over 100 crystals, our DFT code's and VASP's mean charges of an element differed by 0.01 e in the median, and by about 0.3 e at most, in perchlorates, where our DFT code's match a calculation with all the electrons."}, "notes": ["Sites are numbered by element in the order of the structure's list, and are given only where an element's atoms differ by 0.05 e or more.", "A Bader charge is not an oxidation state: in a salt it's usually smaller, and in an alloy it also counts how the atoms share the space.", "Our own script averages the atoms' charges, and gives any maximum of the density on a bond between two like atoms of a non-metal or metalloid to those atoms.", "Electrons between the atoms, as in an electride, count as an atom's unless the density has a maximum there."], "values": {"mean_charges_e": {"Y": 1.64, "Pd": -1.17, "Cu": -0.65, "Ga": -0.36}, "charges_of_unlike_sites_e": {"Ga1": -0.3, "Ga2": -0.43}, "mean_basin_volumes_Å3": {"Y": 15.4, "Pd": 21.4, "Cu": 16.9, "Ga": 18.6}}, "structure": {"cell": {"a": 6.549, "b": 4.351, "c": 10.064}, "sites": [["Y", "2a", 0, 0, 0], ["Y", "2b", 0.5, 0, 0.1736], ["Pd", "2a", 0, 0, 0.2895], ["Cu", "2b", 0.5, 0, 0.8823], ["Ga", "4c", 0.1991, 0, 0.7151], ["Ga", "4c", 0.3069, 0, 0.4595]], "relaxed_in": "r²SCAN", "starting_structure": "a calculated one from the Open Quantum Materials Database"}, "ground_state": {"method": "r²SCAN", "program": "our DFT code", "energy_above_hull_meV_per_atom": 12, "magnetic_order": "none"}, "run_times": {"this_property": ["Our DFT code, r²SCAN single point with Bader charges (8 atoms, 600 k-points): 50 s on 4 vCPUs (AMD EPYC)."]}}